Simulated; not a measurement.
{"property": "hyperfine couplings of a paramagnetic defect, as ESR and ENDOR would see them", "host": "bulk hexagonal BN", "formula": "BN", "defect": "C on a site of B next to Mg on a site of B", "symbol": "C_B–Mg_B", "charge": 1, "spin_S": "1/2", "method": "Every coupling is calculated by DFT, and not measured, in the plane-wave PAW program VASP 6.6.1 (a patched build), with the tensors as in Szász, Hornos, Marsman and Gali (Phys. Rev. B 88, 075202). Each is under its method's name: the screened hybrid HSE06; DD-PBE0, an unscreened hybrid with a share of 1/ε∞ = 0.262 of exact exchange (with ε∞ from r²SCAN in our DFT code); the meta-GGA r²SCAN; or the GGA PBEsol. With less exact exchange a trapped carrier tends to spread further. The cell has 168 sites, on the measured lattice (Wyckoff, Crystal Structures, volume 1, 1963), with the Γ point alone, a cutoff of 405 eV and the PAW files B, C, Mg_pv and N. The starting structure and the spin came from an earlier search over sites, shapes and spins, in r²SCAN and HSE06 in our DFT code. HSE06 relaxed it at that spin, aiming at forces under 0.05 eV/Å. Each method was then made self-consistent at that one structure and spin, from HSE06's orbitals. The contact term includes VASP's perturbative term for the core's polarisation at B, C and N, which VASP finds with a GGA's potential in every method. It leaves out the frozen core's polarisation at Mg. The calculation is scalar-relativistic, with no spin–orbit coupling, and so has no g shift and no orbital term. It has no vibrations either. Nuclear spins, moments and abundances are from EasySpin's table, after Stone (IAEA INDC(NDS)-0658 and 0650).", "lab_check": "For nuclei other than transition-metal guests' own, the method passed its check against 73 measured couplings of 45 centres: HSE06's median error in a coupling's size was 7%, with 65 within 30%. DD-PBE0's was 7%, r²SCAN's 10% and PBEsol's 19%. HSE06's median error in 16 measured quadrupole couplings' sizes was 8%, and 58 of 71 centres had the point group of their source's model. Signs weren't checked, and many of the measured values were read from abstracts or from others' tables. Another 8 measured centres have no finished calculation.", "known_error": "In tests in HSE06 on a few centres, the largest coupling of the atom with the most spin changed by up to 7% in a cell twice as large (5 centres, in SiC, AlN, Si₃N₄ and HfO₂), by up to 3% with a higher cutoff and finer grids (9 centres), and by under 1% when relaxed further (10). In the first two of those tests, weaker couplings changed by up to 11% and 6%. All of those were at the Γ point. For five more centres in smaller cells of InGaZnO₄, In₂O₃ and ZnO, three of them at a mean-value point, the higher cutoff and finer grids changed none by over 4%. In narrower gaps the spin reaches further, and the errors are larger: for Se⁺ in Si, in PBEsol, 512 sites on a mesh changed the nearest Si's coupling by about 20%, and a weaker one by over a factor of two. Each PAW file was tested on a few small radicals or free ions, against all-electron X2C in PySCF in the same functional, with the coupling's operator by our own code. Each isotope below has VASP's error in a for the worst test with s-like spin, and for the worst with pure p or d spin, whose a comes from polarisation alone, where there was such a test. Those errors are percentages of the all-electron HSE06 value, and a positive one lies on the side away from zero. With p or d spin, much of r²SCAN's and PBEsol's difference from HSE06 in a is this error in the core's treatment, so b and the atoms' spins compare the functionals more fairly. The field gradients weren't tested in that way. Quadrupole couplings of B, Zn, Ga, Ge and In may be somewhat off. Searching 61 defects again, with three times the random moves, found a lower state at 7 of their 183 stable charges (4%).", "definitions": "Couplings are for H = S·A·I, with the state's whole spin S, and include the sign of the isotope's magnetic moment. The isotropic part a is the contact term. The axial part b is half of the dipolar principal value of largest size, so an axial tensor has a + 2b along its axis and a − b across it. At g = 2, 28.0 MHz splits a line by 1 mT. Vzz is the electric field gradient's principal value of largest size, and η is |Vxx − Vyy|/|Vzz|. In the methods other than HSE06, b and Vzz are from the principal values whose axes lie nearest to HSE06's. An atom's spin is the net spin, in electrons, of all the space that is nearer to it than to any other atom, so a vacancy's is shared among its neighbours. The parts by angular momentum are those within its PAW sphere, which misses much of a diffuse orbital and can take in some of a neighbour's. Places are in Å from the defect's middle. They and the axes are in the Cartesian frame of the primitive cell below. A small v is a vacancy.", "structure_in_HSE06": {"in_words": "One C lies on a 3-fold site of B, with 3 N at 1.31 to 1.40 Å. One Mg lies between the sites, with 4 N at 1.94 to 2.14 Å. A 3-fold site of B is empty, 2.57 Å from the C and 1.22 Å from the Mg. Those two atoms are 2.83 Å apart.", "atoms_as_element_x_y_z_spin": ["C 1.71 -0.05 0.38 0.00", "Mg -0.86 0.05 -0.80 0.00", "N 0.62 -0.74 0.22 0.00", "N 2.92 -0.70 0.49 0.00", "N 1.67 1.35 0.40 0.00", "N -0.90 1.54 0.44 0.26", "N -2.24 -0.75 0.36 0.56"]}, "spin_on_all_atoms_by_element": {"HSE06": {"B": 0.02, "C": 0.0, "Mg": 0.0, "N": 0.98}, "DD-PBE0": {"B": 0.02, "C": 0.0, "Mg": 0.0, "N": 0.98}, "r²SCAN": {"B": 0.02, "C": 0.0, "Mg": 0.0, "N": 0.98}, "PBEsol": {"B": 0.05, "C": 0.0, "Mg": 0.01, "N": 0.94}}, "isotopes": {"²⁵Mg": {"I": "5/2", "γ/2π_MHz/T": -2.608, "Q_barn": 0.199, "natural_abundance_percent": 10.0, "tests_on_radicals": {"with s-like spin": {"all_electron_a_in_HSE06_MHz": -177, "VASP's_error_percent": {"HSE06": 0, "r²SCAN": -6, "PBEsol": 0}}, "VASP's_error_in_b_in_HSE06_percent": 1}}, "¹³C": {"I": "1/2", "γ/2π_MHz/T": 10.708, "natural_abundance_percent": 1.07, "tests_on_radicals": {"with s-like spin": {"all_electron_a_in_HSE06_MHz": 288, "VASP's_error_percent": {"HSE06": 1, "r²SCAN": 9, "PBEsol": 5}}, "with pure p spin": {"all_electron_a_in_HSE06_MHz": 83.2, "VASP's_error_percent": {"HSE06": 5, "r²SCAN": 40, "PBEsol": 19}}, "VASP's_error_in_b_in_HSE06_percent": 3}}, "¹⁴N": {"I": "1", "γ/2π_MHz/T": 3.078, "Q_barn": 0.02044, "natural_abundance_percent": 99.632, "tests_on_radicals": {"with s-like spin": {"all_electron_a_in_HSE06_MHz": 127, "VASP's_error_percent": {"HSE06": 2, "r²SCAN": 13, "PBEsol": 5}}, "with pure p spin": {"all_electron_a_in_HSE06_MHz": 26.2, "VASP's_error_percent": {"HSE06": 6, "r²SCAN": 67, "PBEsol": 22}}, "VASP's_error_in_b_in_HSE06_percent": 3}}, "¹¹B": {"I": "3/2", "γ/2π_MHz/T": 13.663, "Q_barn": 0.04059, "natural_abundance_percent": 80.1, "tests_on_radicals": {"with s-like spin": {"all_electron_a_in_HSE06_MHz": 375, "VASP's_error_percent": {"HSE06": 1, "r²SCAN": 2, "PBEsol": 4}}, "with pure p spin": {"all_electron_a_in_HSE06_MHz": -22.0, "VASP's_error_percent": {"HSE06": 99, "r²SCAN": -81, "PBEsol": 5}}, "VASP's_error_in_b_in_HSE06_percent": 2}}}, "about_the_shells": "No symmetry was imposed on the runs. The approximate point group has those of the crystal's operations that keep the nearby atoms within 0.07 Å (0.2 Å in a flexible network, if its bonds match), and the main spins and their couplings within 15%, in HSE06 or on a mesh if one was run. Spins and tensors are averaged over it, since the supercell and its k-point often have less symmetry than the defect. Where they split like nuclei by more than that, the group found is too low. A shell is the nuclei of one element that lie about as far from the defect's middle and whose principal values match within about 5% of the largest, by symmetry or by chance. Its values are their mean, and its place, neighbours and axis are those of one of them. Only the defect's own atoms, those with the most spin and the most strongly coupled are given, and none that lies nearly as close to the defect's image in the next cell. The values are for one frozen structure, whose spin can be gathered on fewer atoms than ESR finds. A real centre that hops or tunnels between like distortions shows their average, and one on another of the host's sites may differ.", "approximate_point_group": "C1", "shells": [{"nucleus": "²⁵Mg", "count": 1, "role": "the defect's own", "place_Å": "-0.86 0.05 -0.80", "from_the_nearest_atom_with_the_most_spin_Å": 1.97, "neighbours": "4 N at 1.94 to 2.14 Å", "spin_on_each_atom": {"HSE06": 0.001, "DD-PBE0": 0.001, "r²SCAN": 0.002, "PBEsol": 0.006}, "spin_in_its_sphere_in_HSE06": {"s": -0.004, "d": 0.004}, "isotropic_a_MHz": {"HSE06": 8.54, "DD-PBE0": 8.66, "r²SCAN": 6.84, "PBEsol": 5.76}, "axial_b_MHz": {"HSE06": -0.76, "DD-PBE0": -0.76, "r²SCAN": -0.7, "PBEsol": -0.72}, "principal_values_in_HSE06_MHz": [9.53, 9.07, 7.03], "axis_of_b_in_HSE06": "0.52 0.83 -0.22", "quadrupole_coupling_eQVzz/h_MHz": {"HSE06": -8.82, "DD-PBE0": -8.82, "r²SCAN": -8.32, "PBEsol": -7.45}, "η_in_HSE06": 0.77}, {"nucleus": "¹³C", "count": 1, "role": "the defect's own", "place_Å": "1.71 -0.05 0.38", "from_the_nearest_atom_with_the_most_spin_Å": 4.02, "neighbours": "3 N at 1.31 to 1.40 Å", "spin_on_each_atom": {"HSE06": -0.001, "DD-PBE0": -0.001, "r²SCAN": -0.001, "PBEsol": 0.0}, "isotropic_a_MHz": {"HSE06": -0.01, "DD-PBE0": 0.02, "r²SCAN": -0.25, "PBEsol": -0.23}, "core's_part_of_a_in_HSE06_MHz": 0.05, "axial_b_MHz": {"HSE06": -0.48, "DD-PBE0": -0.48, "r²SCAN": -0.51, "PBEsol": -0.42}, "principal_values_in_HSE06_MHz": [-0.97, 0.89, 0.03]}, {"nucleus": "¹⁴N", "count": 1, "role": "the one with the most spin in HSE06", "place_Å": "-2.24 -0.75 0.36", "neighbours": "2 B at 1.42 to 1.43 Å and 1 Mg at 1.97 Å", "spin_on_each_atom": {"HSE06": 0.564, "DD-PBE0": 0.574, "r²SCAN": 0.521, "PBEsol": 0.446}, "spin_in_its_sphere_in_HSE06": {"s": 0.023, "p": 0.399}, "isotropic_a_MHz": {"HSE06": 45.3, "DD-PBE0": 45.8, "r²SCAN": 53.6, "PBEsol": 30.4}, "core's_part_of_a_in_HSE06_MHz": -28.8, "axial_b_MHz": {"HSE06": 29.1, "DD-PBE0": 29.7, "r²SCAN": 27.3, "PBEsol": 22.7}, "principal_values_in_HSE06_MHz": [104, 17.0, 15.3], "axis_of_b_in_HSE06": "0.76 0.50 0.41", "quadrupole_coupling_eQVzz/h_MHz": {"HSE06": 3.2, "DD-PBE0": 3.28, "r²SCAN": 2.81, "PBEsol": 2.24}, "η_in_HSE06": 0.48}, {"nucleus": "¹⁴N", "count": 1, "place_Å": "-0.90 1.54 0.44", "from_the_nearest_atom_with_the_most_spin_Å": 2.66, "neighbours": "2 B at 1.40 to 1.41 Å and 1 Mg at 1.94 Å", "spin_on_each_atom": {"HSE06": 0.257, "DD-PBE0": 0.251, "r²SCAN": 0.278, "PBEsol": 0.294}, "spin_in_its_sphere_in_HSE06": {"s": 0.017, "p": 0.189}, "isotropic_a_MHz": {"HSE06": 40.0, "DD-PBE0": 39.9, "r²SCAN": 44.4, "PBEsol": 36.6}, "core's_part_of_a_in_HSE06_MHz": -13.3, "axial_b_MHz": {"HSE06": 13.6, "DD-PBE0": 13.4, "r²SCAN": 14.7, "PBEsol": 15.0}, "principal_values_in_HSE06_MHz": [67.3, 27.0, 25.7], "axis_of_b_in_HSE06": "0.11 0.96 -0.25", "quadrupole_coupling_eQVzz/h_MHz": {"HSE06": -1.27, "DD-PBE0": -1.29, "r²SCAN": -1.28, "PBEsol": -1.15}, "η_in_HSE06": 0.8}, {"nucleus": "¹¹B", "count": 1, "place_Å": "-3.42 0.04 0.51", "from_the_nearest_atom_with_the_most_spin_Å": 1.42, "neighbours": "3 N at 1.42 to 1.44 Å", "spin_on_each_atom": {"HSE06": -0.001, "DD-PBE0": -0.001, "r²SCAN": -0.003, "PBEsol": 0.004}, "spin_in_its_sphere_in_HSE06": {"s": -0.003, "p": -0.006}, "isotropic_a_MHz": {"HSE06": -15.9, "DD-PBE0": -16.1, "r²SCAN": -18.3, "PBEsol": -10.0}, "core's_part_of_a_in_HSE06_MHz": 1.02, "axial_b_MHz": {"HSE06": 3.61, "DD-PBE0": 3.69, "r²SCAN": 3.26, "PBEsol": 2.81}, "principal_values_in_HSE06_MHz": [-21.0, -18.0, -8.65], "axis_of_b_in_HSE06": "0.82 -0.51 -0.26", "quadrupole_coupling_eQVzz/h_MHz": {"HSE06": 3.75, "DD-PBE0": 3.77, "r²SCAN": 3.78, "PBEsol": 3.48}, "η_in_HSE06": 0.14}, {"nucleus": "¹¹B", "count": 1, "place_Å": "-2.09 -2.17 0.48", "from_the_nearest_atom_with_the_most_spin_Å": 1.43, "neighbours": "3 N at 1.43 to 1.46 Å", "spin_on_each_atom": {"HSE06": 0.009, "DD-PBE0": 0.009, "r²SCAN": 0.005, "PBEsol": 0.012}, "spin_in_its_sphere_in_HSE06": {"s": -0.001, "p": 0.002}, "isotropic_a_MHz": {"HSE06": -8.87, "DD-PBE0": -9.02, "r²SCAN": -11.2, "PBEsol": -4.24}, "core's_part_of_a_in_HSE06_MHz": -0.15, "axial_b_MHz": {"HSE06": 5.24, "DD-PBE0": 5.31, "r²SCAN": 4.92, "PBEsol": 4.35}, "principal_values_in_HSE06_MHz": [-15.6, -12.6, 1.61], "axis_of_b_in_HSE06": "-0.13 0.96 -0.27", "quadrupole_coupling_eQVzz/h_MHz": {"HSE06": 3.62, "DD-PBE0": 3.64, "r²SCAN": 3.65, "PBEsol": 3.35}, "η_in_HSE06": 0.13}, {"nucleus": "¹⁴N", "count": 1, "place_Å": "-3.35 -2.88 0.48", "from_the_nearest_atom_with_the_most_spin_Å": 2.41, "neighbours": "3 B at 1.45 to 1.46 Å", "spin_on_each_atom": {"HSE06": 0.037, "DD-PBE0": 0.037, "r²SCAN": 0.04, "PBEsol": 0.037}, "spin_in_its_sphere_in_HSE06": {"s": 0.003, "p": 0.029}, "isotropic_a_MHz": {"HSE06": 7.39, "DD-PBE0": 7.51, "r²SCAN": 7.98, "PBEsol": 5.74}, "core's_part_of_a_in_HSE06_MHz": -2.14, "axial_b_MHz": {"HSE06": 2.36, "DD-PBE0": 2.36, "r²SCAN": 2.49, "PBEsol": 2.25}, "principal_values_in_HSE06_MHz": [12.1, 5.11, 4.95], "axis_of_b_in_HSE06": "0.55 0.68 -0.48", "quadrupole_coupling_eQVzz/h_MHz": {"HSE06": 0.25, "DD-PBE0": 0.26, "r²SCAN": 0.22, "PBEsol": 0.19}, "η_in_HSE06": 0.95}, {"nucleus": "¹⁴N", "count": 1, "place_Å": "-4.65 -0.70 0.49", "from_the_nearest_atom_with_the_most_spin_Å": 2.41, "neighbours": "3 B at 1.44 to 1.45 Å", "spin_on_each_atom": {"HSE06": 0.035, "DD-PBE0": 0.035, "r²SCAN": 0.038, "PBEsol": 0.037}, "spin_in_its_sphere_in_HSE06": {"s": 0.003, "p": 0.028}, "isotropic_a_MHz": {"HSE06": 6.85, "DD-PBE0": 6.97, "r²SCAN": 7.46, "PBEsol": 5.5}, "core's_part_of_a_in_HSE06_MHz": -2.03, "axial_b_MHz": {"HSE06": 2.22, "DD-PBE0": 2.22, "r²SCAN": 2.38, "PBEsol": 2.2}, "principal_values_in_HSE06_MHz": [11.3, 4.72, 4.54], "axis_of_b_in_HSE06": "0.84 0.24 -0.48", "quadrupole_coupling_eQVzz/h_MHz": {"HSE06": 0.2, "DD-PBE0": 0.2, "r²SCAN": 0.21, "PBEsol": 0.29}, "η_in_HSE06": 0.87}], "agreement_between_methods": {"about": "Each is against HSE06. The overlap is 1 − Σ|s − s′|/Σ(|s| + |s′|) over all atoms, and is 1 where their spins are the same. The counts and the mean are over the shells above that have a principal value of 5 MHz or more in HSE06, and the mean is of the changes' sizes, in the principal value whose axis lies nearest to that of HSE06's largest. DD-PBE0 has nearly HSE06's share of exact exchange in this host, so their agreement is little test.", "DD-PBE0": {"overlap_of_the_atoms'_spins": 0.99, "shells_with_the_same_sign_of_a": "7 of 7", "same_strongest_shell": true, "mean_change_in_the_largest_principal_value_percent": 1}, "r²SCAN": {"overlap_of_the_atoms'_spins": 0.95, "shells_with_the_same_sign_of_a": "7 of 7", "same_strongest_shell": true, "mean_change_in_the_largest_principal_value_percent": 10}, "PBEsol": {"overlap_of_the_atoms'_spins": 0.88, "shells_with_the_same_sign_of_a": "7 of 7", "same_strongest_shell": true, "mean_change_in_the_largest_principal_value_percent": 22}}, "host_crystal": {"space_group": "P6_3/mmc", "primitive_cell_Å": ["2.5040 0.0000 0.0000", "-1.2520 2.1685 0.0000", "0.0000 0.0000 6.6610"], "supercell_matrix": [[-2, 3, -1], [-2, 3, 1], [5, 3, -1]], "nearest_image_Å": 12.8}, "run_times": ["a rough start in PBEsol or PBEsol+U, an HSE06 relaxation, and the couplings in HSE06 and then in the three other methods, in VASP (168 atoms): 2,125 s on 16 vCPUs (AMD EPYC)."]}